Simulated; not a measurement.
{"formula": "CsLiOs2O8", "space_group": "C2/m", "property": "electric field gradients and quadrupole couplings", "method": {"name": "r²SCAN", "program": "dft", "known_error": "These runs use the DFT code's usual PAW data, as the ground state did."}, "notes": ["The gradients are for atoms at rest. Vzz is the tensor's principal value of largest size. A coupling is the size of eQVzz/h, for the isotope's tabulated quadrupole moment Q (Stone, IAEA, INDC(NDS)-0833, 2021). A site's number counts its element's sites in the structure's order.", "Spin–orbit coupling is left out, which can move the gradients at and beside Os. In our tests it moved some heavy elements' by next to nothing, and Bi's in Bi₂Se₃ by over half.", "We haven't compared a gradient at Os with measurement, so the known error doesn't cover it.", "The gradients are those of the magnetic state, whose order, uneven filling of the orbitals or slight distortion can give a site a gradient or an asymmetry that the structure's symmetry forbids. Where it makes a site's atoms differ, the largest is given. An NQR line leaves out the hyperfine field of that order, which would split it.", "The gradient at Os depends on how its open d shell is filled, which spin–orbit coupling, left out here, can change. In our tests on four salts of Fe with nearly degenerate d orbitals, the splittings were mostly 1.6 to 3 times too large.", "The remaining notes are on the crystal's structure and ground state.", "r²SCAN can choose the wrong magnetic order, or give one to a crystal that really has none."], "caution": "Some of these results are doubtful; see the notes after them.", "structure": {"cell": {"a": 8.433, "b": 5.96, "c": 8.622, "beta": 96.85}, "sites": [["Cs", "2a", 0, 0, 0], ["Li", "2c", 0, 0, 0.5], ["Os", "4i", 0.3879, 0, 0.6919], ["O", "4i", 0.2446, 0, 0.5309], ["O", "4i", 0.3353, 0, 0.8814], ["O", "8j", 0.007, 0.2494, 0.3198]], "relaxed_in": "r²SCAN", "starting_structure": "a calculated one from the Alexandria database"}, "values": {"sites": {"Cs": {"Vzz_1e21_V_per_m2": -9.6, "asymmetry": 0.14, "isotope": "133Cs", "quadrupole_coupling_size_MHz": 0.796, "highest_NQR_line_MHz": 0.17}, "Li": {"Vzz_1e21_V_per_m2": -0.071, "asymmetry": 0.1, "isotope": "7Li", "quadrupole_coupling_size_MHz": 0.069, "highest_NQR_line_MHz": 0.034}, "Os": {"Vzz_1e21_V_per_m2": -9.8, "asymmetry": 0.45, "Vzz_axis": "along a", "isotope": "189Os", "quadrupole_coupling_size_MHz": 204, "highest_NQR_line_MHz": 105}, "O1": {"Vzz_1e21_V_per_m2": -6.37, "asymmetry": 0.87, "isotope": "17O", "quadrupole_coupling_size_MHz": 3.95, "highest_NQR_line_MHz": 1.07}, "O2": {"Vzz_1e21_V_per_m2": -6.52, "asymmetry": 0.98, "isotope": "17O", "quadrupole_coupling_size_MHz": 4.04, "highest_NQR_line_MHz": 1.07}, "O3": {"Vzz_1e21_V_per_m2": 7.16, "asymmetry": 0.8, "isotope": "17O", "quadrupole_coupling_size_MHz": 4.43, "highest_NQR_line_MHz": 1.21}}}, "ground_state": {"method": "r²SCAN", "program": "dft", "energy_above_hull_meV_per_atom": 26, "magnetic_order": "antiferromagnetic"}, "notes_on_the_results": {"notes": ["By Löwdin's projections in the DFT code, Os's d orbitals hold 5.54 electrons, and dxy + dx²−y² − (dxz + dyz)/2 − dz² is −0.36, with z along the axis of Vzz. These counts move charge from anions to cations, so they compare only between sites with like neighbours, and to about 0.03 electron. A positive imbalance makes Vzz more positive, but uneven p orbitals, which aren't counted, often outweigh it.", "Where the asymmetry is near 1, Vzz's sign and axis say little.", "The remaining notes are on the crystal's structure and ground state.", "In r²SCAN, a gap as narrow as this crystal's is often half the real one, or less."]}, "run_times": {"this_property": ["r²SCAN single point with electric field gradients (24 atoms, 120 k-points, spin-polarised): 54 s on 16 vCPUs (Intel Xeon).", "r²SCAN single point (24 atoms, 120 k-points, spin-polarised): 47 s on 16 vCPUs (AMD EPYC).", "Together these used 27 vCPU-minutes."]}}